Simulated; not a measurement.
{"formula": "Rb2NaTl3I6", "space_group": "C2/m", "property": "relaxed structure and formation energy", "method": {"name": "r²SCAN+rVV10", "program": "our DFT code"}, "notes": ["A learned potential took the relaxation's first steps, and DFT finished it. No distortion of lower symmetry was looked for, except any that an order of spins or orbitals brings, so the crystal may be unstable against one.", "The values with spin–orbit coupling rest on a further run, with no atom moved. All the others leave it out. In our tests on six compounds, our DFT code and VASP differed by 0.01 eV per atom on average in the coupling's effect on the formation energy.", "The hull is built from a list of measured and predicted phases of these elements, in the same method. Most of those were relaxed by a learned potential and then loosely by DFT, which in a few left the potential's cell as it was.", "Without spin–orbit coupling, which lowers free atoms of Tl, Pb, Bi and Po, the cohesive energy is too high.", "A label such as Tl1 counts that element's sites, in the structure's order.", "The formation energy is relative to bcc Rb, bcc Na, hcp Tl and solid I₂.", "Our list of phases has no other structure of this formula, so none was compared.", "Without spin–orbit coupling, the gap in r²SCAN+rVV10 of a halide of Tl or Pb is typically about 10% too narrow.", "With spin–orbit coupling a gap in r²SCAN+rVV10 is usually too narrow, so it needn't be nearer the real one than the gap without."], "structure": {"cell": {"a": 8.606, "b": 14.754, "c": 8.551, "beta": 109.41}, "sites": [["Rb", "4g", 0, 0.3367, 0], ["Na", "2a", 0, 0, 0], ["Tl", "2d", 0, 0.5, 0.5], ["Tl", "4h", 0, 0.1748, 0.5], ["I", "4i", 0.2234, 0, 0.7404], ["I", "8j", 0.233, 0.1541, 0.2418]], "relaxed_in": "r²SCAN+rVV10", "before_relaxation": {"source": "a calculated one from the Alexandria database", "space_group": "C2/m", "cell": {"a": 8.774, "b": 15.145, "c": 8.734, "beta": 109.68}, "sites": [["Rb", "4g", 0, 0.3347, 0], ["Na", "2a", 0, 0, 0], ["Tl", "2d", 0, 0.5, 0.5], ["Tl", "4h", 0, 0.1697, 0.5], ["I", "4i", 0.2252, 0, 0.7451], ["I", "8j", 0.2345, 0.1537, 0.2437]]}}, "values": {"formation_energy_eV_per_atom": -1.151, "energy_above_hull_meV_per_atom": 27, "cohesive_energy_eV_per_atom": 2.7, "band_gap_eV": 3.26, "gap_is_direct": true, "least_direct_gap_eV": 3.26, "density_g_per_cm3": 5.09, "volume_Å3_per_atom": 42.67, "magnetic_order": "none", "formation_energy_with_spin_orbit_eV_per_atom": -1.101, "band_gap_with_spin_orbit_eV": 2.89, "least_direct_gap_with_spin_orbit_eV": 2.89, "dimensions_of_bonding": 3, "is_polar": false, "nearest_neighbours_Å": {"Na–I": 3.27, "Tl–I": 3.45, "Rb–I": 3.57}, "neighbours": {"Rb": "6 I (2 at 3.57, 2 at 3.58 and 2 at 3.59 Å) [RbI₆ octahedron, angles 82 to 96°]", "Na": "6 I (4 at 3.27 and 2 at 3.39 Å) [NaI₆ octahedron]", "Tl1": "6 I (4 at 3.46 and 2 at 3.63 Å) [TlI₆ octahedron, angles 82 to 98°]", "Tl2": "6 I (2 at 3.45, 2 at 3.46 and 2 at 3.63 Å) [TlI₆ octahedron, angles 83 to 94°]", "I1": "1 Na at 3.39 Å, 3 Tl (2 at 3.46 and 1 at 3.63 Å) and 2 Rb at 3.59 Å", "I2": "1 Na at 3.27 Å, 3 Tl (1 at 3.45, 1 at 3.46 and 1 at 3.63 Å) and 2 Rb at 3.57 and 3.58 Å"}, "lowest_mixture_of_other_formulas": [{"formula": "TlI", "space_group": "Cmcm", "share_of_atoms": 0.5, "formation_energy_eV_per_atom": -0.724, "structure_is_from": "the Materials Project"}, {"formula": "RbI", "space_group": "Fm-3m", "share_of_atoms": 0.333, "formation_energy_eV_per_atom": -1.71, "structure_is_from": "the Materials Project"}, {"formula": "NaI", "space_group": "Fm-3m", "share_of_atoms": 0.167, "formation_energy_eV_per_atom": -1.472, "structure_is_from": "the Materials Project"}], "energy_above_that_mixture_meV_per_atom": 27}, "notes_on_the_results": {"notes": ["Through its 6 I, Na shares edges with 6 Tl, and corners with 6 Tl. Through its 6 I, each Tl shares edges with 2 Na and 6 Tl, and corners with 2 Na. That count leaves out Rb.", "No moments survive from a start with parallel spins.", "The band gap is direct, at the zone-boundary point k = (0, 0, 0.5). Here k is in the reciprocal axes of the conventional cell."], "on_the_method": {"known_error": "On compounds with a large volume per atom in our tests, it missed measured formation enthalpies by 0.06 eV per atom and volumes by 1.7% on average. Its competing phases and elements may have used any of our builds. Put on one zero, their energies agreed within 0.13 meV per atom in nine of ten, but about one magnetic run in fifty ended in another state."}}, "run_times": {"relaxation_and_ground_state": ["The learned potential PET-MAD, first guess at the structure, which DFT may not use (12 atoms): 10 s on 4 vCPUs (Intel Xeon).", "Our DFT code, r²SCAN+rVV10 single point (12 atoms, 3×3×3 k-mesh, spin-polarised): 10 s on 16 vCPUs (Intel Xeon).", "Our DFT code, r²SCAN+rVV10 single point (12 atoms, 16 k-points): 16 s on 4 vCPUs (Intel Xeon).", "Our DFT code, r²SCAN+rVV10 relaxation, 2 runs (12 atoms): 15 s (3×3×3 k-mesh, 7 steps) and 15 s (84 k-points, 2 steps) on 16 vCPUs (Intel Xeon).", "Our DFT code, r²SCAN+rVV10 single point with band energies, 2 runs (12 atoms, 3×3×3 k-mesh): 13 s (bands at 31 k-points) and 14 s (bands at 51 k-points) on 16 vCPUs (Intel Xeon).", "Our DFT code, r²SCAN+rVV10+SOC single point with band energies, 2 runs (12 atoms, 16 k-points): 16 s (bands at 10 k-points) and 20 s (with a search for the band edges over many further k-points) on 16 vCPUs (Intel Xeon).", "Together these used 29 vCPU-minutes."]}}